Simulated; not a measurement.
{"formula": "ZnCoFe4O8", "space_group": "F-43m", "property": "magnetic ground state among collinear orders", "method": {"name": "r²SCAN+U (U = 2.3 eV on Co and 2.5 eV on Fe)", "program": "dft", "known_error": "On oxides and halides with a U in our tests, it told rightly whether a magnet has a net moment or is an antiferromagnet in 158 of 184, missed measured ordered moments by 0.3 μB on average, and gave an order to 10 of 11 that really have none. Its competing phases and elements may have used one too. Put on one zero, their energies agreed within 0.13 meV per atom in nine of ten, but about one magnetic run in fifty ended in another state."}, "notes": ["The moments are spins alone, and a site's is that within a sphere whose radius is about 0.4 of its atom's shortest bond.", "A label such as O1 counts that element's sites, in the structure's order.", "In our tests on oxides, the gap in r²SCAN with a U missed measured ones by 0.5 eV on average, and was about as often too wide as too narrow."], "caution": "Some of these results are doubtful; see the notes after them.", "values": {"magnetic_order": "ferrimagnetic", "kind_of_order_is_decided_in_this_method": true, "net_moment_μB_per_formula_unit": 17.0, "magnetisation_T": 1.31, "site_moments_μB": {"Zn": 0.03, "Co": -2.44, "Fe": 4.01, "O1": 0.26, "O2": 0.3}, "list_of_orders": [{"order": "the ground state's order (spins opposed in none of the Fe–Fe pairs at 3.00 Å and all of the Co–Fe pairs at 3.51 Å)", "energy_meV_per_magnetic_atom": -55}, {"order": "spins opposed in 1/4 of the Fe–Fe pairs at 3.00 Å and 3/4 of the Co–Fe pairs at 3.51 Å", "energy_meV_per_magnetic_atom": -46}, {"order": "spins opposed in 1/3 of the Fe–Fe pairs at 3.00 Å and 2/3 of the Co–Fe pairs at 3.51 Å", "energy_meV_per_magnetic_atom": -44}, {"order": "parallel spins", "energy_meV_per_magnetic_atom": 0}]}, "measured": ["Measured on Co0.5Zn0.5Fe2O4 (alloy, Fd-3m): saturation moment per atom 0.8286 μB (nanostructure, 4 K, VSM to 10 T)."], "structure": {"cell": {"a": 8.453}, "sites": [["Zn", "4a", 0, 0, 0], ["Co", "4c", 0.25, 0.25, 0.25], ["Fe", "16e", 0.6248, 0.6248, 0.6248], ["O", "16e", 0.3848, 0.3848, 0.3848], ["O", "16e", 0.8652, 0.8652, 0.8652]], "relaxed_in": "r²SCAN+U (U = 2.3 eV on Co and 2.5 eV on Fe)", "starting_structure": "a calculated one from the Materials Project"}, "ground_state": {"method": "r²SCAN+U", "program": "dft", "energy_above_hull_meV_per_atom": 6}, "notes_on_the_results": {"notes": ["By their coarse meshes of k-points, the list's energies can be several meV off.", "Learned potentials relaxed some other structures of this formula and put them higher, and DFT didn't calculate them, so one may still be lower.", "Spins are parallel out to 2.99 Å, and opposed in all of the Co–Fe pairs at 3.50 Å.", "This is the lowest state found from 12 collinear starts. The list's distances and energies, per Co or Fe atom, are from rougher runs with fewer k-points, on the structure relaxed from parallel spins. With the two compared states relaxed and with the full k-points, this state lies 57 meV per Co or Fe atom below parallel spins. The list leaves out further states, from −37 up.", "The electrons with a U may settle in several states, and this is the lowest that a search found in this cell."]}}